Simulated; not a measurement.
{"formula": "PbCd2ZnF8", "space_group": "P2/m", "property": "orbital make-up of the electronic states", "method": {"name": "r²SCAN, with Löwdin's projections of the states", "program": "our DFT code", "known_error": "In our tests on 61 crystals, our DFT code and VASP agreed within 0.05 eV on a centre and 1 point on a share nine times in ten, but another choice of orbitals often changes a share by 10 to 60% of itself, and typically moves a centre by 0.1 eV, or by 0.3 for an early metal's d and 0.7 for a metal's p."}, "notes": ["Our DFT code projects the states on free atoms' orbitals, made orthogonal by Löwdin's method, and our own script averages over energy, so counts and shares are approximate.", "A shell's centre is the mean energy of the middle 80% of its filled states, over all its element's atoms, and its marks are the means around their 10% and 90% points. Its count includes its share of the bonds, so a formally empty shell has one too.", "What a shell has below the lowest energy that is counted, as in the 2s bands of N, O and F, is left out, so its count can be short.", "In our tests against measurement (in arXiv:1505.05245 and arXiv:2007.11150), r²SCAN put the d states of Zn and Cd 1.6 to 3.2 eV too high.", "The shares of the highest filled and the lowest empty state are means over any states that are degenerate with them. Those within 0.3 eV can differ, since a flatter band nearby can outweigh that state.", "These states are calculated without spin–orbit coupling, which would split Pb 6p.", "The remaining notes are on the crystal's structure and ground state.", "Without spin–orbit coupling, the gap in r²SCAN of a halide of Tl or Pb is typically about 10% too narrow.", "With spin–orbit coupling a gap in r²SCAN is usually too narrow, so it needn't be nearer the real one than the gap without."], "caution": "Some of these results are doubtful; see the notes after them.", "values": {"filled_shells": {"Pb 6s": {"electrons_per_atom": 1.9, "centre_eV": -4.39, "lower_mark_eV": -7.0, "upper_mark_eV": -0.2}, "Pb 6p": {"electrons_per_atom": 0.6, "centre_eV": -3.48, "lower_mark_eV": -5.2, "upper_mark_eV": -2.2}, "Cd 4d": {"electrons_per_atom": 10.0, "centre_eV": -5.92, "lower_mark_eV": -6.6, "upper_mark_eV": -3.5}, "Zn 3d": {"electrons_per_atom": 10.0, "centre_eV": -3.4, "lower_mark_eV": -4.8, "upper_mark_eV": -1.3}, "F 2p": {"electrons_per_atom": 5.7, "centre_eV": -2.92, "lower_mark_eV": -5.3, "upper_mark_eV": -1.5}}, "shares_within_0.3_eV_of_the_valence_band_top_percent": {"F 2p": 62, "Pb 6s": 33, "Cd 4d": 2, "Zn 3d": 2, "the rest": 2}, "shares_within_0.3_eV_of_the_conduction_band_bottom_percent": {"Pb 6p": 25, "F 2p": 12, "Pb 6s": 2, "the rest": 60}, "shares_of_the_highest_filled_state_percent": {"F 2p": 63, "Pb 6s": 34, "Cd 4d": 2, "the rest": 1}, "shares_of_the_lowest_empty_state_percent": {"Pb 6p": 47, "F 2p": 12, "the rest": 41}}, "structure": {"cell": {"a": 5.031, "b": 7.047, "c": 5.112, "beta": 90.72}, "sites": [["Pb", "1a", 0, 0, 0], ["Cd", "2l", 0.5, 0.2659, 0.5], ["Zn", "1b", 0, 0.5, 0], ["F", "2m", 0.3717, 0, 0.7146], ["F", "2n", 0.3089, 0.5, 0.733], ["F", "4o", 0.167, 0.2876, 0.2148]], "relaxed_in": "r²SCAN", "starting_structure": "a calculated one from the Alexandria database"}, "ground_state": {"method": "r²SCAN", "program": "our DFT code", "energy_above_hull_meV_per_atom": 64, "magnetic_order": "none"}, "notes_on_the_results": {"notes": ["Energies are from the valence-band top, and states are counted down to −12 eV, or −17 for Pb 6s, Cd 4d and Zn 3d. A shell may have gaps between its marks, so its centre is a mean and needn't be a level. Weight in a distant band can pull a mark far out, and the centre too.", "The rest of the states lies in shells that aren't named, such as most elements' outer s, or in no orbital, as between the atoms. At the conduction-band bottom it is so large that the named shells are a poor description. Most metals' empty p shells aren't projected on, so their neighbours' counts and shares take in part of that weight."]}, "run_times": {"this_property": ["Our DFT code, r²SCAN single point with density of states (12 atoms, 100 k-points, 968-point k-mesh for the density of states): 35 s on 16 vCPUs (Intel Xeon)."]}}